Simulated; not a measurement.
{"formula": "K4Mn3Cl10", "space_group": "I4/mmm", "property": "magnetic ordering temperature, exchange couplings and magnons", "method": {"name": "r²SCAN+U+rVV10 (U = 1.7 eV on Mn) fit to collinear orders' energies, with a classical Monte Carlo", "program": "The DFT code and UppASD 6.0.2", "known_error": "On oxides and fluorides with a U it was mostly too low, and came within a quarter of the measured ordering temperature for 7 of 9 in our first test but only 1 of 11 in a second, where it gave 0.1 to 2 times the measured one, and it was far too high for a ferromagnetic iodide."}, "notes": ["The couplings are from the energies of collinear orders, with the relaxed crystal held. 13 runs were made, in cells of up to 34 atoms. The k-meshes have 15 to 25 points.", "The Curie–Weiss temperature is much rougher than an ordering temperature, and can have the wrong sign where couplings compete.", "A coupling's neighbours are the number of such pairs that an atom of its first site has, on average.", "With the same couplings, quantum spins S would have mean-field and Curie–Weiss temperatures (S + 1)/S times as large as these classical ones.", "With a U the couplings and magnons may still be too strong. Classical spins order too low, which can hide that in the temperature.", "An element's sites are numbered as they come in the structure.", "The remaining notes are on the crystal's structure and ground state.", "In our tests on five chlorides and bromides, the gap in r²SCAN with a U was up to 1.5 eV too narrow.", "r²SCAN+U+rVV10 can choose the wrong magnetic order, or give one to a crystal that really has none."], "caution": "Some of these results are doubtful; see the notes after them.", "structure": {"cell": {"a": 5.002, "c": 35.308}, "sites": [["K", "4e", 0, 0, 0.3], ["K", "4e", 0, 0, 0.4315], ["Mn", "2a", 0, 0, 0], ["Mn", "4e", 0, 0, 0.1436], ["Cl", "4c", 0, 0.5, 0], ["Cl", "4e", 0, 0, 0.0709], ["Cl", "4e", 0, 0, 0.2134], ["Cl", "8g", 0, 0.5, 0.1397]], "relaxed_in": "r²SCAN+U+rVV10 (U = 1.7 eV on Mn)", "starting_structure": "a calculated one from the Alexandria database"}, "values": {"neel_temperature_K": 83, "mean_field_temperature_K": 151, "curie_weiss_temperature_K": -179, "model_keeps_the_order": true, "magnon_bandwidth_meV": 17, "fastest_magnon_speed_km_per_s": 7.2, "mean_spins_with_what_they_induce_μB": {"Mn1": 5.0, "Mn2": 5.0}, "chief_couplings": [{"pair": "Mn1–Mn1", "distance_Å": 5.0, "neighbours": 4, "spins": "opposed", "J_meV": -8.5}, {"pair": "Mn1–Mn1", "distance_Å": 7.07, "neighbours": 4, "spins": "parallel", "J_meV": -0.34}, {"pair": "Mn2–Mn2", "distance_Å": 5.0, "neighbours": 4, "spins": "opposed", "J_meV": -8.1}, {"pair": "Mn2–Mn2", "distance_Å": 7.07, "neighbours": 4, "spins": "parallel", "J_meV": -0.41}, {"pair": "Mn1–Mn2", "distance_Å": 5.07, "neighbours": 2, "spins": "opposed", "J_meV": -7.0}, {"pair": "Mn1–Mn2", "distance_Å": 7.12, "neighbours": 8, "spins": "parallel", "J_meV": -0.47}]}, "ground_state": {"method": "r²SCAN+U+rVV10", "program": "dft", "energy_above_hull_meV_per_atom": 21, "magnetic_order": "antiferromagnetic"}, "notes_on_the_results": {"notes": ["They are fitted to E = −Σ J e·e over pairs of unit vectors, so a positive J favours parallel spins. There are 7 couplings, out to 8.3 Å, which take in those of longer bonds. Of the couplings, 1 is too small to tell from none, and taken as none. The fit misses the energies by 0.09 meV per spin, where those energies span 42 meV per spin.", "All of one atom's couplings add up to: Mn1 +42.8, Mn2 +35.8 meV. In such a sum each counts as positive where it favours this order. In the model, parallel spins lie 42 meV per spin above this order, with the structure held.", "In the model this order is stable against every small turn, so no spiral, canting or other order lies lower.", "In one direction its order has next to no stiffness, since its layers or chains are hardly coupled or since couplings cancel, and a lone layer or chain of such spins never quite orders. So the Monte Carlo's figure is only an estimate: the temperature at which the order spreads across the finite sample that was simulated, or across one of its layers. Whether and where the real crystal orders would depend on its anisotropy and on quantum fluctuations, which are left out.", "The magnons are from linear spin-wave theory without anisotropy. The long waves' speed in the slowest direction couldn't be settled."]}, "run_times": {"this_property": ["r²SCAN+U+rVV10 single point, 10 runs (34 atoms, spin-polarised): from 8 s to 36 s (both of those: 15 k-points) on 16 vCPUs, summing to 2.8 min.", "r²SCAN+U+rVV10 single point, 3 runs (17 atoms, 25 k-points, spin-polarised): 18 to 37 s each on 4 vCPUs (Intel Xeon), summing to 82 s.", "UppASD, classical Heisenberg Monte Carlo temperature scan with the model's ground state and spin waves (6 spins and 44 couplings per cell, supercells of some thousands of spins): 33 s on 16 vCPUs (Intel Xeon).", "Together these used 60 vCPU-minutes."]}}